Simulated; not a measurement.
{"formula": "Ca3Zr2SnN6", "space_group": "C2/m", "property": "elastic stiffness", "method": {"name": "r²SCAN, from the stresses under strains of about 1% with the atoms relaxed, at 0 K", "program": "dft", "known_error": "In our tests of r²SCAN on semiconductors and insulators without moments, the bulk modulus was typically 6% from the measured one (167 crystals), and the shear modulus 4%, mostly too high (57)."}, "notes": ["The constants are the independent ones, in Voigt's notation, with x along a and y in the plane of a and b.", "The first three moduli are a polycrystal's, as Hill's means of Reuss's and Voigt's bounds, and they give the sound speeds and the Debye temperature. The hydrostatic bulk modulus is a single crystal's, in the limit of zero pressure. The minimum conductivity is Cahill's estimate of what vibrations alone would carry in the same solid fully disordered, at high temperature, and isn't the crystal's.", "An elastically stable crystal can still have unstable vibrations.", "The values leave out spin–orbit coupling.", "The remaining notes are on the crystal's structure and ground state.", "The gap in r²SCAN is typically 20 to 30% too narrow, by our tests."], "structure": {"cell": {"a": 5.729, "b": 9.921, "c": 5.914, "beta": 108.83}, "sites": [["Ca", "2a", 0, 0, 0], ["Ca", "4g", 0, 0.3338, 0], ["Zr", "4h", 0, 0.1669, 0.5], ["Sn", "2d", 0, 0.5, 0.5], ["N", "4i", 0.235, 0, 0.7184], ["N", "8j", 0.2413, 0.3311, 0.7174]], "relaxed_in": "r²SCAN", "starting_structure": "a calculated one from the Alexandria database"}, "values": {"bulk_modulus_GPa": 167, "shear_modulus_GPa": 115, "young_modulus_GPa": 281, "poisson_ratio": 0.22, "elastically_stable": true, "elastic_constants_GPa": {"C11": 336, "C12": 101, "C13": 73.3, "C22": 336, "C23": 73.5, "C33": 335, "C44": 105, "C55": 105, "C66": 116, "C15": 6.0, "C25": -6.4, "C35": 0.4, "C46": -6.4}, "density_g_per_cm3": 5.28, "hydrostatic_bulk_modulus_GPa": 167, "bulk_modulus_bounds_GPa": [167, 167], "shear_modulus_bounds_GPa": [114, 116], "universal_anisotropy_index": 0.06, "bulk_over_shear_modulus": 1.45, "young_moduli_along_x_y_z_GPa": [297, 297, 310], "linear_compressibilities_along_x_y_z_per_TPa": [1.93, 1.93, 2.14], "longitudinal_sound_speed_km_per_s": 7.79, "transverse_sound_speed_km_per_s": 4.67, "mean_sound_speed_km_per_s": 5.16, "debye_temperature_K": 650, "minimum_lattice_thermal_conductivity_W_per_m_K": 1.7}, "ground_state": {"method": "r²SCAN", "program": "dft", "energy_above_hull_meV_per_atom": 48, "magnetic_order": "none"}, "run_times": {"this_property": ["r²SCAN relaxation in a fixed cell for the elastic constants, 8 runs (12 atoms, 5×5×5 k-mesh): from 9 s to 21 s (both of those: 5 steps) on 16 vCPUs (AMD EPYC), summing to 1.8 min."]}}